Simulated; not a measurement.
{"formula": "La4Pd2N", "space_group": "C2/m", "property": "magnetic ground state among collinear orders", "method": {"name": "r²SCAN", "program": "dft", "known_error": "On metals with no moment on V to Ni or in an f shell in our tests, it told rightly whether a magnet has a net moment or is an antiferromagnet in 4 of 7, gave moments to 7 of 18 that have no magnetic order, and made weak magnets' moments several times too large. Its competing phases and elements may have used any of our builds. Put on one zero, their energies agreed within 0.13 meV per atom in nine of ten, but about one magnetic run in fifty ended in another state."}, "notes": ["The moments are spins alone, and a site's is that within a sphere whose radius is about 0.4 of its atom's shortest bond.", "A label such as La1 counts that element's sites, in the structure's order."], "caution": "Some of these results are doubtful; see the notes after them.", "structure": {"cell": {"a": 13.338, "b": 3.875, "c": 8.387, "beta": 125.38}, "sites": [["La", "4i", 0.0858, 0, 0.3674], ["La", "4i", 0.3488, 0, 0.9353], ["Pd", "4i", 0.3734, 0, 0.3154], ["N", "2a", 0, 0, 0]], "relaxed_in": "r²SCAN", "starting_structure": "a calculated one from the Alexandria database"}, "values": {"magnetic_order": "antiferromagnetic", "kind_of_order_is_decided_in_this_method": false, "net_moment_μB_per_formula_unit": 0.0, "site_moments_μB": {"La1": [0.07, -0.07], "La2": [0.08, -0.08]}, "list_of_orders": [{"order": "the ground state's order", "energy_meV_per_magnetic_atom": -4.0}, {"order": "parallel spins", "energy_meV_per_magnetic_atom": 0}, {"order": "no moments", "energy_meV_per_magnetic_atom": 17.9}]}, "ground_state": {"method": "r²SCAN", "program": "dft", "energy_above_hull_meV_per_atom": 40}, "notes_on_the_results": {"notes": ["By their coarse meshes of k-points, the list's energies can be several meV off.", "The magnetic order is undecided, since the lowest states are too close to rank with confidence. One of them has a net moment of 1.5 μB per formula unit, and the values are for another. Spins are parallel out to 3.87 Å, and opposed in all of the La2–La2 pairs at 3.90 Å and in all of the La1–La2 pairs at 3.96 Å. The pairs that N bridges at over 140° are La–N–La at 5.19 Å (180°) and 5.23 Å (180°), all parallel. Only some starts reach its moments, and DFT often gives such a metal moments that the real one lacks, so this one's may not be real.", "This is the lowest state found from seven collinear starts. The list's distances and energies, per La, are from rougher runs with fewer k-points, on the structure relaxed from parallel spins. With the full k-points, and relaxed only where that promised a gain, this state lies 2.7 meV per La below parallel spins. Relaxing this order promised next to no gain, so its structure is the one to which the parallel start relaxed. Most of the moment lies outside the spheres of the atoms that count as magnetic, so these energies aren't couplings between those atoms' spins."]}}